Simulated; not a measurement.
{"step": "CH3CC* → CH2CC* + H*", "face": "η₂-CuAl(001)", "about": "Part of a network of reactions for the thermal atomic layer deposition of CuAl on itself. The slab was cut from the crystal at rev-vdW-DF2's lattice (a = 12.064, b = 4.085, c = 6.914 Å), and is 11.3 Å thick, with its lowest 70% of atoms held and Al and Cu outermost. That cell is monoclinic, with β = 124.9°. In rev-vdW-DF2 it had the lowest surface energy of 43 endings of 6 low-index faces that aren't polar, each in its smallest cell, at chemical potentials midway between those of the film's equilibria with its two neighbouring solids. In rev-vdW-DF2's tests of this slab with Cl, CO and an adatom, a finer k-mesh than the energies' moved an energy of adsorption by up to 0.02 eV (1.6%), a wider cell (where the site was the same) by 0.01 eV (1.1%), and more held layers by 0.05 eV (3.6%), where the percentages are of those energies' mean size. The film is taken to be this form of the crystal, though it may grow in another, or be amorphous.", "method": "Plane-wave PAW DFT in our DFT code. rev-vdW-DF2 made the structures and vibrations, from starts that learned potentials proposed, and r²SCAN+rVV10, optB88-vdW and RPBE are single points on those structures. optB88-vdW is close kin to rev-vdW-DF2, so their agreement shows little, and RPBE has no dispersion, so it binds large fragments too weakly. A star marks what is adsorbed. Each fragment is alone in its cell on a clean face, where a film that grows is crowded and rough. Energies are electronic, with no zero-point energy unless they say so. The slab is Al60Cu55, with its lowest 80 atoms held, in a cell of 1.23 nm² by 30 Å, with a dipole correction. Its k-mesh is 2×2 shifted for structures and 3×3 shifted for energies, which are extrapolated from a Gaussian smearing of 0.2 eV. Each energy had a search for lower electronic states. rev-vdW-DF2's also tested for a magnet, and the other methods have spin only where it found one. Wavenumbers are with the slab held still, so by the reduced mass the stretch of a bond to one of its atoms is too low, by up to about half where that atom is much the lighter. Reactants and products are each at their lowest found, and apart, from runs that aren't among those timed here. Atoms count as bonded within 1.22 times the sum of their covalent radii plus 0.1 Å, and hollows of different stacking aren't told apart.", "search": "The learned potential PET-MAD began 18 scans and 40 guesses with the bonds half made, and refined the lowest, which it also tried at 24 other places. Another learned potential climbed from 32 copies of the lowest tops. DFT tried 4 of the lowest paths, and a lower one may exist. Moves between sites and conformers are taken to be faster than the step. One calculator jumped between all these structures, which is the likely cause of any warning on its trajectory's energy.", "known_errors": ["Against 15 barriers of small molecules on Ru, Rh, Ir and NiAl, derived from measurements (three are those of functionals that match molecular beams, one of them RPBE), the mean absolute error was 0.41 eV (46% of the mean size) in rev-vdW-DF2, 0.50 (55%) in r²SCAN+rVV10, 0.35 (39%) in optB88-vdW and 0.16 (18%) in RPBE. On average rev-vdW-DF2 put the 7 from the gas 0.56 eV (77%) too low, the 5 splittings on the surface 0.29 eV (31%) too low and the 3 recombinations 0.28 eV (22%) too high. In rev-vdW-DF2, 29 differences between them of over 0.2 eV (0.87 on average) were 58% off, and 86% had the right sign. So rev-vdW-DF2 missed our pass mark (0.2 eV and 25%, with differences under 50% off and 85% right in sign). RPBE met it. Trends between faces are barely tested. No measured case had a halogen, a precursor or a large ligand, or was on Mo or a silicide.", "A random 162 steps were searched again on PET-MAD alone, about three times as hard and from another seed. In rev-vdW-DF2 its top was over 0.1 eV lower (about 14% of a typical barrier) in 24, and that much higher in 11. Only 10 of the lower ones were converged saddles that lead to the products, and those were at most 0.5 eV lower.", "As a test of the program alone, VASP made r²SCAN+rVV10 single points on the same structures for 1099 steps of smaller fragments without spin. Its barriers differed from our DFT code's by a mean 0.004 eV (0.6% of their mean size), and by at most 0.03."], "outcome": "The top is a saddle that was converged on DFT's forces, with a negative curvature along its mode. DFT relaxations from its two sides gave the structures before and after it. Those could stop at 0.05 eV/Å, so either may be a shelf and no true minimum.", "top_above_the_reactants_eV": {"rev-vdW-DF2": 1.32, "r²SCAN+rVV10": 1.36, "optB88-vdW": 1.41, "RPBE": 1.76, "range": "0.44 eV, 30% of their mean size (0.09 eV without RPBE)"}, "reaction_energy_eV": {"rev-vdW-DF2": 0.06, "r²SCAN+rVV10": 0.13, "optB88-vdW": 0.03, "RPBE": 0.42, "range": "0.39 eV, 244% of their mean size (0.10 eV without RPBE)", "signs": "too near zero to tell"}, "rates": {"about": "By transition-state theory, at kT/h over the highest in free energy of the top and the two sides, with no tunnelling, diffusion or count of equivalent paths. Where two fragments meet, a constant is per site, and is to be multiplied by both coverages. The adsorbate's atoms vibrate harmonically on a rigid slab, with imaginary modes and those under 50 cm⁻¹ raised to that, which understates the entropy of what is loosely bound.", "°C": [200, 300, 400], "forward": {"rev-vdW-DF2_zero_point_change_to_the_top_eV": -0.15, "rev-vdW-DF2_prefactor_over_the_top_at_300_°C_per_s": "1.5e+11", "log10_rate_constant_per_s": {"rev-vdW-DF2": [-1.3, 0.9, 2.4], "r²SCAN+rVV10": [-1.7, 0.5, 2.1], "optB88-vdW": [-2.2, 0.1, 1.7], "RPBE": [-6.0, -3.0, -0.9], "range": [4.7, 3.9, 3.3], "range_without_RPBE": [0.9, 0.8, 0.7]}}, "backward": {"rev-vdW-DF2_zero_point_change_to_the_top_eV": -0.02, "rev-vdW-DF2_prefactor_over_the_top_at_300_°C_per_s": "6.0e+12", "log10_rate_constant_per_s": {"rev-vdW-DF2": [-0.5, 1.8, 3.5], "r²SCAN+rVV10": [-0.2, 2.1, 3.7], "optB88-vdW": [-1.7, 0.8, 2.6], "RPBE": [-1.3, 1.2, 2.9], "range": [1.5, 1.3, 1.1], "range_without_RPBE": [1.5, 1.3, 1.1]}}}, "in_rev-vdW-DF2": {"apart": {"CH3CC*": "C to 2 Al; C to 1 Al", "CH2CC*": "C to 2 Al and 2 Cu; C to 2 Al; C to 1 Al", "H*": "H to 1 Al"}, "along_the_path": {"before": {"eV_against_the_top_on_the_structures_mesh": -1.21, "parting_C3–H6_Å": 1.1, "bonded": "C to 2 Al and 2 Cu; C to 1 Al and 1 Cu"}, "top": {"eV_against_the_top_on_the_structures_mesh": 0.0, "parting_C3–H6_Å": 1.68, "bonded": "C to 2 Al and 1 Cu; C to 1 Al and 1 Cu; C to 1 Cu; H to 1 Cu"}, "after": {"eV_against_the_top_on_the_structures_mesh": -0.42, "parting_C3–H6_Å": 2.94, "bonded": "C to 2 Al and 1 Cu; C to 1 Al and 1 Cu; C to 1 Cu; H to 1 Al and 1 Cu"}}, "at_the_top": {"bonds_to_the_slab_Å": {"C1–Al(s)": [2.0, 2.01], "C1–Cu(s)": [2.22], "C2–Al(s)": [2.0], "C2–Cu(s)": [2.16], "C3–Cu(s)": [2.25], "H6–Cu(s)": [1.63]}, "own_bonds_Å": {"C1–C2": 1.45, "C2–C3": 1.43, "C3–H4": 1.1, "C3–H5": 1.09}, "bader_charge_e": -2.45, "bader_charges_e": {"C1": -1.44, "C2": -0.7, "C3": -0.12, "H4": 0.04, "H5": 0.03, "H6": -0.27}, "work_function_eV": {"clean": 4.09, "with_it": 4.03}, "d_band_centre_of_the_bonded_atoms_when_clean_eV": -3.68, "largest_move_of_a_slab_atom_Å": 0.64, "wavenumbers_cm-1": "1022i 223 240 288 330 451 496 544 625 861 954 996 1097 1240 1410 1446 2979 3075", "structure_Å": "C1 0.00 0.00 0.84; C2 -0.41 1.30 1.35; C3 0.45 2.02 2.23; H4 1.14 1.44 2.86; H5 0.13 2.97 2.65; H6 1.84 2.45 1.38; Cu(s) -0.18 0.48 -1.31; Al(s) 1.88 -0.27 0.24; Al(s) -1.26 -1.42 0.19; Al(s) -1.77 2.17 0.17; Cu(s) 0.88 2.46 0.06"}}, "run_times": ["a search for a fragment's poses with the learned potential PET-MAD (121 atoms): 547 s on 16 vCPUs (AMD EPYC).", "a search for a step's saddles with the learned potential PET-MAD (121 atoms): 1,763 s on 16 vCPUs (AMD EPYC).", "rev-vdW-DF2 search for a saddle and its ends in our DFT code, with the learned potential PET-MAD choosing the steps, 2 runs (121 atoms): 1,939 to 2,353 s each on 16 vCPUs (Intel Xeon).", "rev-vdW-DF2 relaxation of a slab in our DFT code (115 atoms): 109 s on 16 vCPUs (Intel Xeon).", "rev-vdW-DF2 single point on a slab in our DFT code, with a search for lower electronic states, 3 runs (115 to 121 atoms): 36 to 521 s each on 16 vCPUs (AMD EPYC).", "r²SCAN+rVV10 single point on a slab in our DFT code, with a search for lower electronic states, 2 runs (115 to 121 atoms): 210 to 228 s each on 16 vCPUs (AMD EPYC).", "optB88-vdW single point on a slab in our DFT code, with a search for lower electronic states, 2 runs (115 to 121 atoms): 135 to 357 s each on 16 vCPUs (Intel Xeon).", "RPBE single point on a slab in our DFT code, with a search for lower electronic states, 2 runs (115 to 121 atoms): 50 to 85 s each on 16 vCPUs (AMD EPYC).", "searches for saddles and their ends with a learned potential, and not DFT (121 atoms): 23 s on one shared H100.", "rev-vdW-DF2 force constants of an adsorbate by finite differences in our DFT code (121 atoms): 2,286 s on 16 vCPUs (Intel Xeon)."]}